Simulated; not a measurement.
{"formula": "ZnSe", "space_group": "F-43m", "property": "point defect", "of": {"defect": "Hf on Zn's site"}, "method": {"name": "r²SCAN supercell at one k-point, searched from several starting structures in PBEsol, corrected for its size, and set against HSE06's band edges, with the energies of the states that are stable or nearly so from a larger supercell of 128 atoms", "program": "VASP 6.6.1, with our DFT code for the band edges and the permittivity, and pydefect 0.10.1 for the correction", "known_error": "Twenty-nine levels of Ti to Cu, nearly all in tetrahedral semiconductors, were 0.2 eV from measured ones on average, but both in gaps of over 3.5 eV were 0.8 too high; formation energies were 0.5 eV off for Schottky and Frenkel pairs, nearly all in halides, and a like calculation of neutral oxygen vacancies was 0.8 eV off; those tests had no larger supercell and no 4d or 5d guest."}, "notes": ["Where Hf has a partly filled d or f shell, its levels are less sure, since r²SCAN misplaces such a shell.", "Each charge's spin was chosen at a k-point that splits degenerate levels, and in PBEsol unless another came close there, so a higher one may be the true one. Only the nearest neighbours are listed, so longer bonds may be left out. HSE06 often makes so wide a gap too narrow, by a few tenths of an eV or, in the widest, by over 2 eV, so levels may lie further from one edge or both than is given, and one just inside the true gap may be missed. The edges' error also passes into the formation energies of charged states, and of those with a shallow or localised carrier.", "Spin–orbit coupling is left out, though it is strong in the 5d shell of Hf, so any level or spin that involves that shell is less sure.", "The remaining notes are on the crystal's structure and ground state.", "The gap in r²SCAN is typically 20 to 30% too narrow, by our tests."], "caution": "Some of these results are doubtful; see the notes after them.", "values": {"host_band_gap_eV": 2.42, "stable_charges": [2, 1, 0], "further_charges_may_be_stable": true, "transition_levels": [{"charges": "+2/+1", "above_valence_band_eV": 1.6, "below_conduction_band_eV": 0.82, "kind": "electron localised at the defect"}, {"charges": "+1/0", "above_valence_band_eV": null, "below_conduction_band_eV": null}], "formation_energy_with_fermi_level_at_valence_band_top_eV": {"+2": -1.1, "+1": 0.5, "0": null}, "formation_energy_with_fermi_level_in_mid_gap_eV": 1.32, "growth_for_these_energies": {"favours_the_defect": "most", "chemical_potentials_from_elements_at_0_K_eV": {"Hf": -1.28, "Zn": -0.01}, "in_equilibrium_with": ["solid HfSe₂ from the Materials Project", "solid Hf₅Zn₃₉ (structure by analogy)"]}, "unpaired_electrons": {"+2": 0, "+1": 1}, "capture_of_a_carrier": {"charge_before": 1, "captures": "hole", "zero_phonon_line_eV": 1.6, "relaxation_energy_eV": 0.28, "mean_phonon_energy_meV": 24, "huang_rhys_factor": 11.4, "classical_barrier_to_nonradiative_capture_eV": 1.58, "emission_peak_if_radiative_eV": 1.32, "emission_width_at_300_K_eV": 0.29}}, "structure": {"cell": {"a": 5.666}, "sites": [["Zn", "4a", 0, 0, 0], ["Se", "4c", 0.25, 0.25, 0.25]], "relaxed_in": "r²SCAN", "starting_structure": "a measured one from the Crystallography Open Database"}, "ground_state": {"method": "r²SCAN", "program": "our DFT code", "energy_above_hull_meV_per_atom": 0, "magnetic_order": "none"}, "notes_on_the_results": {"notes": ["Charges from +2 to −4 were calculated, in a supercell of 54 atoms whose images lie 12.0 Å apart. There, at one mean-value k-point, away from Γ, VASP relaxed 33 defect structures with PBEsol, and then, with r²SCAN, the best at each charge that the defect held. A relaxation stops, often at its first step in the second functional, once it is predicted to gain under 4 meV more in the first or 8 meV in the second, and that gain is counted. One that runs out of steps may have up to 50 meV left. The size correction (after Kumagai and Oba) uses a static permittivity of 9.5.", "Aligned by the mean electrostatic potential, HSE06's valence-band top lies 0.33 eV below r²SCAN's, and its conduction-band bottom 0.22 eV above r²SCAN's, whose gap is 1.86 eV with the supercell's settings. Unless it is said below, a deep level stays put while those edges move, so its depth changes by that edge's shift.", "With r²SCAN, VASP also relaxed the states that are stable or nearly so in a larger supercell, of 128 atoms whose images lie 16.0 Å apart, and corrected them likewise. That changed their energies by −0.01 eV at +2, +0.01 eV at +1, −0.02 eV at +1 with the electron trapped and −0.01 eV at 0. The results include those changes, while the structures, the relaxation that follows a capture and any other state's energy are the first cell's. Counting from the valence-band top, the first cell alone gave (+2/+1) at 1.61 eV; (+1/0) not settled.", "At the level (+2/+1) the electron is localised on a single Hf (one with 4 Se neighbours). Its energy is taken from the orbital that it fills, in the distorted cell with that orbital empty, since r²SCAN would spread it out, and moves with the conduction-band bottom from r²SCAN to HSE06. The level (+1/0) isn't given: a further electron may well be held like the one before it, but this method can't show how deeply. It isn't known whether the defect can turn negative.", "At a charge of +2, it has 4 Se at 2.53 Å, where Zn had 4 Se at 2.45 Å. At a charge of +1 the defect has the localised electron. 75% of its orbital is on one Hf. The Hf's 4 bonds to Se, of 2.53 Å, lengthen by 0.03 Å.", "At a charge of +1 the defect can capture a hole from the valence-band top, which frees 1.60 eV. The atoms then move, by 1.8 amu^½ Å in mass-weighted distance, and give 0.28 eV to phonons, so the emission peaks at 1.32 eV. Of that relaxation, 0.12 eV is the correction for the cell's size, mostly for the ions' polarisation beyond it. The motion and its forces are only those within the cell. By the forces that set off that motion, the phonons' mean energy is 24 meV, and so the Huang–Rhys factor is 11. That makes the band 0.19 eV wide at half its height in the cold, and 0.29 eV at 300 K. The two states' parabolas cross 1.6 eV up, which is the classical barrier to capture without light. Any error in HSE06's gap passes into these energies. Stiff modes rule the phonons' mean energy, so the Huang–Rhys factor is a lower bound. This isn't the light of a transition within Hf's own d or f shells, which wasn't calculated. In our tests in GaN, this method's emission peaks were 0.15 to 0.9 eV too low.", "These further numbers aren't settled. By r²SCAN's own states, at +2, +1, 0, −1, −2, −3 and −4, without the trapped one, (+1/0) lies 0.07 eV inside the conduction band.", "These numbers aren't settled, and are only for information. With the Fermi level at the valence-band top, the formation energy came out at 2.90 eV or less at a charge of 0. A bound isn't a run's energy, but that of the next charge with a weakly bound carrier added.", "With the Fermi level at the valence-band top, the formation energy is 5.88 eV at a charge of −1, 8.93 eV at −2, 12.48 eV at −3 and 15.74 eV at −4. By these runs those charges are never stable, and in a larger cell the defect may not keep them.", "With the Fermi level less than 0.55 eV above the valence-band top its energy is below zero, so it would form until it had pushed the Fermi level back.", "The functionals r²SCAN, HSE06 and DD-RSH-CAM agree that this defect can turn positive (a donor level), and that it is stable at a charge of +2, +1 and 0. A level counts here however deep it is, and needn't dope the crystal. Further charges may be stable in r²SCAN and HSE06. The one level that can be compared is (+2/+1): r²SCAN, HSE06 and DD-RSH-CAM put it 66%, 72% and 67% of the way up their gaps, and differ by 6% of the gap. Levels that aren't settled in r²SCAN, HSE06 or DD-RSH-CAM are left out of this comparison, and the functionals may differ more on those. These results aren't independent: each hybrid starts from r²SCAN's structures and spins and tries no other charge, and r²SCAN takes HSE06's band edges.", "Across a series of dopants on Zn's site in this crystal, r²SCAN, HSE06 and DD-RSH-CAM mostly agree on the trend of the levels that all three give as values. Among 9 dopants, 42 pairs of those levels have the same charges and lie at least 5% of the gap apart in some functional, and all three put 40 of these pairs in the same order. That leaves out any level that one of them doesn't settle, on which they may agree less. On whether a dopant can turn positive, negative, both or neither anywhere in the gap, they agree for 8 of the 11 whose stable charges all three give."]}, "run_times": {"this_property": ["Our DFT code, r²SCAN single point (2 atoms, 6×6×6 k-mesh): 4 s on 4 vCPUs (Intel Xeon).", "Our DFT code, HSE06 single point (2 atoms, 6×6×6 k-mesh): 4 s on 16 vCPUs (Intel Xeon).", "Our DFT code, r²SCAN single point with band energies (2 atoms, 7×7×7 k-mesh, bands at 4 k-points): 4 s on 4 vCPUs (Intel Xeon).", "Our DFT code, r²SCAN DFPT Γ-point phonons, permittivity and Born charges with their ground state (2 atoms, 7×7×7 k-mesh, 10×10×10 k-mesh for the density and further k-points of its own for the field's response): 21 s on 4 vCPUs (Intel Xeon).", "pydefect, finite-size charge corrections, 40 runs: 1 to 3 s each on 4 vCPUs, summing to 87 s.", "Its runs, timed or not, include those on the perfect crystal, and any on an element, but not those behind its hull of competing phases."]}}